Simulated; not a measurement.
{"formula": "YAg3Sc2Te6", "space_group": "C2/m", "property": "relaxed structure and formation energy", "method": {"name": "r²SCAN+rVV10", "program": "dft"}, "notes": ["A learned potential took the relaxation's first steps, and DFT finished it. No distortion of lower symmetry was looked for, except any that an order of spins or orbitals brings, so the crystal may be unstable against one.", "The values with spin–orbit coupling rest on a further run, with no atom moved. All the others leave it out.", "The hull is built from a list of measured and predicted phases of these elements, in the same method. Most of those were relaxed by a learned potential and then loosely by DFT, which in a few left the potential's cell as it was.", "In our tests the cohesive energies of 22 transition metals missed by 0.4 eV per atom on average, and a compound carries its elements' errors in proportion.", "A label such as Ag1 counts that element's sites, in the structure's order.", "Our list of phases has no other structure of this formula, so none was compared.", "r²SCAN+rVV10 puts Cu's and Ag's filled d levels too high, so such a compound's gap is typically 0.6 to 1.1 eV too narrow, and can close.", "With spin–orbit coupling a gap in r²SCAN+rVV10 is usually too narrow, so it needn't be nearer the real one than the gap without."], "values": {"formation_energy_eV_per_atom": -0.918, "energy_above_hull_meV_per_atom": 65, "cohesive_energy_eV_per_atom": 4.03, "band_gap_eV": 0.71, "gap_is_direct": false, "least_direct_gap_eV": 1.08, "density_g_per_cm3": 6.45, "volume_Å3_per_atom": 27.19, "magnetic_order": "none", "formation_energy_with_spin_orbit_eV_per_atom": -0.908, "band_gap_with_spin_orbit_eV": 0.47, "least_direct_gap_with_spin_orbit_eV": 0.95, "dimensions_of_bonding": 3, "is_polar": false, "nearest_neighbours_Å": {"Ag–Te": 2.93, "Sc–Te": 2.94, "Y–Te": 3.07}, "neighbours": {"Ag1": "6 Te (2 at 2.93 and 4 at 3.07 Å) [AgTe₆ octahedron]", "Ag2": "6 Te (4 at 3.01 and 2 at 3.05 Å) [AgTe₆ octahedron, angles 87 to 94°]", "Y": "6 Te at 3.07 Å [YTe₆ octahedron]", "Sc": "6 Te (2 at 2.94, 2 at 2.95 and 2 at 2.97 Å) [ScTe₆ octahedron]", "Te1": "3 Ag (1 at 2.93 and 2 at 3.01 Å), 2 Sc at 2.97 Å and 1 Y at 3.07 Å", "Te2": "2 Sc at 2.94 and 2.95 Å, 3 Ag (1 at 3.01, 1 at 3.05 and 1 at 3.07 Å) and 1 Y at 3.07 Å"}, "lowest_mixture_of_other_formulas": [{"formula": "Sc2Te3", "space_group": "Fddd", "share_of_atoms": 0.417, "formation_energy_eV_per_atom": -1.442, "structure_is_from": "the Materials Project"}, {"formula": "Ag2Te", "space_group": "P2_1/c", "share_of_atoms": 0.375, "formation_energy_eV_per_atom": -0.081, "structure_is_from": "the Materials Project"}, {"formula": "Y2Te3", "space_group": "Fddd", "share_of_atoms": 0.208, "formation_energy_eV_per_atom": -1.685, "structure_is_from": "the Materials Project"}], "energy_above_that_mixture_meV_per_atom": 65}, "structure": {"cell": {"a": 7.364, "b": 12.762, "c": 7.355, "beta": 109.26}, "sites": [["Ag", "2a", 0, 0, 0], ["Ag", "4g", 0, 0.3398, 0], ["Y", "2d", 0, 0.5, 0.5], ["Sc", "4h", 0, 0.1679, 0.5], ["Te", "4i", 0.2351, 0, 0.7462], ["Te", "8j", 0.246, 0.1729, 0.2541]], "relaxed_in": "r²SCAN+rVV10", "before_relaxation": {"source": "a calculated one from the Alexandria database", "space_group": "C2/m", "cell": {"a": 7.416, "b": 12.855, "c": 7.43, "beta": 109.33}, "sites": [["Ag", "2a", 0, 0, 0], ["Ag", "4g", 0, 0.3404, 0], ["Y", "2d", 0, 0.5, 0.5], ["Sc", "4h", 0, 0.1683, 0.5], ["Te", "4i", 0.2345, 0, 0.7448], ["Te", "8j", 0.2454, 0.1731, 0.255]]}}, "notes_on_the_results": {"notes": ["Through its 6 Te, each Ag shares edges with 6 Ag, 2 Y and 4 Sc, and corners with 2 Y and 4 Sc. Through its 6 Te, Y shares edges with 6 Ag and 6 Sc, and corners with 6 Ag. Through its 6 Te, Sc shares edges with 6 Ag, 3 Y and 3 Sc, and corners with 6 Ag.", "The formation energy is relative to fcc Ag, hcp Y (ferromagnetic in r²SCAN+rVV10, unlike the real metal; the moments lower that metal by about 40 meV per Y atom), hcp Sc (ferromagnetic in r²SCAN+rVV10, unlike the real metal; the moments lower that metal by about 40 meV per Sc atom) and trigonal Te.", "No moments survive from a start with parallel spins.", "The band gap is indirect, from the zone-boundary point k = (0, 0, 0.5) to the zone-boundary point k = (0, 1, 0). The least direct gap lies at a point near k = (0, 0.67, 0). Here k is in the reciprocal axes of the conventional cell."], "on_the_method": {"known_error": "On compounds with a large volume per atom in our tests, it missed measured formation enthalpies by 0.06 eV per atom and volumes by 1.7% on average. Its competing phases and elements may have used any of our builds. Put on one zero, their energies agreed within 0.13 meV per atom in nine of ten, but about one magnetic run in fifty ended in another state."}}, "run_times": {"relaxation_and_ground_state": ["The learned potential PET-MAD, first guess at the structure, which DFT may not use (12 atoms): 10 s on 4 vCPUs (AMD EPYC).", "r²SCAN+rVV10 single point, 2 runs (12 atoms): 13 s (36 k-points) and 21 s (3×3×3 k-mesh, spin-polarised) on 4 vCPUs (AMD EPYC).", "r²SCAN+rVV10 single point, 2 runs (12 atoms): 9 s (5×5×5 k-mesh) and 13 s (192 k-points) on 16 vCPUs (AMD EPYC).", "r²SCAN+rVV10 relaxation, 2 runs (12 atoms): 9 s (3×3×3 k-mesh, 5 steps) and 9 s (4×4×4 k-mesh, 2 steps) on 16 vCPUs (AMD EPYC).", "r²SCAN+rVV10 single point with band energies, 2 runs (12 atoms, 80 k-points): 14 s (bands at 51 k-points) and 19 s (bands at 131 k-points) on 16 vCPUs (AMD EPYC).", "r²SCAN+rVV10+SOC single point with band energies, 2 runs (12 atoms, 36 k-points): 16 s (bands at 12 k-points) and 23 s (with a search for the band edges over many further k-points) on 16 vCPUs (AMD EPYC).", "Together these used 33 vCPU-minutes."]}}